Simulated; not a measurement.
{"material": "monolayer phosphorene on In(001)", "family": "contacts to monolayer semiconductors", "design": {"channel": "phosphorene", "contact": "In", "face": "(001)"}, "system": "monolayer phosphorene on In(001)", "channel": "phosphorene", "contact": "In", "contact_structure": "body-centred tetragonal", "contact_face": "(001)", "method": "One unstrained sheet on a slab of the contact, relaxed in r²SCAN+rVV10 by our DFT code, with 0.1 eV of Gaussian smearing, from a structure that the learned potential PET-MAD had chosen and relaxed. The free sheet's HSE06 band edges, with spin–orbit shifts from r²SCAN in VASP, are placed by the electrostatic potential at the sheet's innermost atoms. The values are the cells' weighted mean.", "check_against_measurements": {"summary": "Against published spectra of 18 monolayers on clean conductors (such as those of Bruix et al.), hole barriers were 0.20 eV off (root mean square, and 0.64 at worst), and the change from one channel to another 0.13 eV off, while three monolayer transistors' electron barriers (Xing et al. and Liu et al.) were 0.16 to 0.63 eV under the calculated ones. The change from one contact to another is much less sure: in those spectra it was 0.23 eV off, no better than predicting no change (0.20), and in devices, mostly of thicker flakes that were calculated as one sheet, it was 0.34 eV off against 0.42, a gain that rests on one laboratory's series, with only 5 of 14 large calculated changes measured at half their size or more. One more measured contact gave no result, as its relaxation didn't settle. A later comparison, with one spectrum each of MoSSe, WSSe, PtTe₂, phosphorene, arsenene and PbI₂ (such as that of Sakano et al.), was worse: their hole barriers were 0.38 eV off (0.73 for phosphorene), and a change of channel 0.41 eV, against 0.73 for predicting none. Beyond those, only the dichalcogenides of Mo and W, PtSe₂, InSe and GaSe were compared. The other properties, the metallic compounds and most of the other contacts weren't.", "properties": {"electron barrier": {"bar": "missed, with an error of 0.23 eV in a change of contact in spectra, against 0.20 for predicting no change, though it met the bar in devices and, over all the spectra, for a change of channel", "least_change_taken_as_resolved": "0.45 eV"}, "hole barrier": {"bar": "missed, with an error of 0.23 eV in a change of contact in spectra, against 0.20 for predicting no change, though it met the bar in devices and, over all the spectra, for a change of channel", "least_change_taken_as_resolved": "0.45 eV"}}, "failed": {"a barrier's change between two contacts, against spectra": "an error in a change of 0.23 eV, against a bar of 0.40 and 0.20 for predicting no change, though it beat that against devices"}}, "limits": "This is an ideal, clean and static contact to an undoped sheet, unlike a metal that is evaporated straight onto one. The free sheet's edges are moved rigidly, which leaves out the contact's screening of the gap and the mixing of their states. Barriers read from transistors can be far lower. Only pure Fe, Co and Ni have spin, and no charge density wave is looked for, though a contact's free top layer can relax into one. The sheet can shift one thin slab's work function by up to about 0.3 eV.", "definitions": "The electron barrier is the sheet's conduction edge less the Fermi level, and the hole barrier the Fermi level less its valence edge. The spacing is between the two facing planes of atoms. The work of separation parts the two without letting either relax.", "free_sheet": {"structure": "black phosphorus", "lattice_A": [3.287, 4.587], "ionisation_energy_eV": 5.432, "electron_affinity_eV": 3.915}, "values": {"electron_barrier_eV": 0.313, "hole_barrier_eV": 1.205, "work_function_of_slab_underside_eV": 4.052, "vacuum_level_change_on_adding_sheet_eV": 0.295, "rigid_work_of_separation_J_per_m2": 0.45, "spacing_between_outer_planes_A": 3.146}, "cells": [{"contact_thickness": "4 planes", "contact_strains": [0.0135, 0.0103], "area_A2": 105.52, "weight": 0.5, "values": {"electron_barrier_eV": 0.296, "hole_barrier_eV": 1.221, "work_function_of_slab_underside_eV": 4.064, "vacuum_level_change_on_adding_sheet_eV": 0.264, "rigid_work_of_separation_J_per_m2": 0.444, "spacing_between_outer_planes_A": 3.158}, "largest_force_eV_per_A": 0.02, "structure_from_learned_potential": {"cell_A": [[0.0, 4.587, 0.0], [-23.006, 0.0, 0.0], [0.0, 0.0, 26.434]], "symbols": ["P", "P", "P", "P", "P", "P", "P", "P", "P", "P", "P", "P", "P", "P", "P", "P", "P", "P", "P", "P", "P", "P", "P", "P", "P", "P", "P", "P", "In", "In", "In", "In", "In", "In", "In", "In", "In", "In", "In", "In", "In", "In", "In", "In", "In", "In", "In", "In", "In", "In", "In", "In", "In", "In", "In", "In", "In", "In", "In", "In", "In", "In", "In", "In", "In", "In", "In", "In"], "positions_A": [[-19.829, 3.937, 19.417], [-18.177, 5.381, 19.434], [-18.184, 6.236, 17.338], [-19.825, 7.719, 17.285], [-16.528, 3.93, 19.418], [-14.893, 5.396, 19.408], [-14.896, 6.198, 17.282], [-16.533, 7.708, 17.276], [-13.245, 3.948, 19.422], [-11.604, 5.402, 19.392], [-11.607, 6.212, 17.245], [-13.261, 7.69, 17.313], [-9.969, 3.941, 19.417], [-8.319, 5.387, 19.411], [-8.326, 6.202, 17.294], [-9.956, 7.699, 17.302], [-6.681, 3.926, 19.41], [-5.037, 5.38, 19.426], [-5.027, 6.228, 17.326], [-6.682, 7.701, 17.264], [-3.383, 3.936, 19.418], [-1.751, 5.406, 19.41], [-1.753, 6.212, 17.27], [-3.392, 7.719, 17.289], [-0.103, 3.959, 19.43], [1.545, 5.407, 19.412], [1.545, 6.209, 17.274], [-0.102, 7.688, 17.326], [-2.252, 2.136, 14.153], [-0.002, -0.218, 14.709], [-6.883, 2.509, 14.161], [-4.647, 0.182, 14.794], [-11.506, 2.105, 14.144], [-9.202, 0.004, 14.786], [-16.13, 2.446, 14.145], [-13.756, -0.116, 14.753], [-20.713, 2.229, 14.132], [-18.373, 0.184, 14.809], [0.0, 2.293, 11.851], [-20.706, 0.0, 11.851], [-4.601, 2.293, 11.851], [-2.301, 0.0, 11.851], [-9.203, 2.293, 11.851], [-6.902, 0.0, 11.851], [-13.804, 2.293, 11.851], [-11.503, 0.0, 11.851], [-18.405, 2.293, 11.851], [-16.105, 0.0, 11.851], [-20.706, 2.293, 9.443], [-18.405, 0.0, 9.443], [-2.301, 2.293, 9.443], [0.0, 0.0, 9.443], [-6.902, 2.293, 9.443], [-4.601, 0.0, 9.443], [-11.503, 2.293, 9.443], [-9.203, 0.0, 9.443], [-16.105, 2.293, 9.443], [-13.804, 0.0, 9.443], [-18.405, 2.293, 7.0], [-16.105, 0.0, 7.0], [0.0, 2.293, 7.0], [-20.706, 0.0, 7.0], [-4.601, 2.293, 7.0], [-2.301, 0.0, 7.0], [-9.203, 2.293, 7.0], [-6.902, 0.0, 7.0], [-13.804, 2.293, 7.0], [-11.503, 0.0, 7.0]]}, "structure_after_dft": {"cell_A": [[0.0, 4.587, 0.0], [-23.006, 0.0, 0.0], [0.0, 0.0, 26.434]], "symbols": ["P", "P", "P", "P", "P", "P", "P", "P", "P", "P", "P", "P", "P", "P", "P", "P", "P", "P", "P", "P", "P", "P", "P", "P", "P", "P", "P", "P", "In", "In", "In", "In", "In", "In", "In", "In", "In", "In", "In", "In", "In", "In", "In", "In", "In", "In", "In", "In", "In", "In", "In", "In", "In", "In", "In", "In", "In", "In", "In", "In", "In", "In", "In", "In", "In", "In", "In", "In"], "positions_A": [[-19.831, 3.977, 19.556], [-18.187, 5.449, 19.551], [-18.188, 6.256, 17.436], [-19.827, 7.751, 17.436], [-16.544, 3.978, 19.56], [-14.898, 5.444, 19.555], [-14.9, 6.254, 17.435], [-16.543, 7.745, 17.436], [-13.256, 3.971, 19.552], [-11.614, 5.44, 19.555], [-11.612, 6.266, 17.424], [-13.262, 7.749, 17.435], [-9.971, 3.973, 19.553], [-8.329, 5.446, 19.554], [-8.328, 6.254, 17.435], [-9.964, 7.751, 17.435], [-6.684, 3.978, 19.559], [-5.041, 5.449, 19.552], [-5.04, 6.256, 17.437], [-6.685, 7.744, 17.434], [-3.397, 3.976, 19.556], [-1.752, 5.442, 19.556], [-1.758, 6.263, 17.428], [-3.403, 7.752, 17.437], [-0.111, 3.971, 19.548], [1.53, 5.443, 19.554], [1.536, 6.26, 17.429], [-0.11, 7.748, 17.431], [-2.272, 2.164, 14.232], [-0.007, -0.161, 14.323], [-6.903, 2.312, 14.207], [-4.591, 0.0, 14.332], [-11.511, 2.13, 14.237], [-9.225, -0.081, 14.328], [-16.1, 2.299, 14.211], [-13.785, -0.11, 14.335], [-20.729, 2.212, 14.22], [-18.411, 0.034, 14.326], [0.0, 2.293, 11.786], [-20.706, 0.0, 11.786], [-4.601, 2.293, 11.786], [-2.301, 0.0, 11.786], [-9.203, 2.293, 11.786], [-6.902, 0.0, 11.786], [-13.804, 2.293, 11.786], [-11.503, 0.0, 11.786], [-18.405, 2.293, 11.786], [-16.105, 0.0, 11.786], [-20.706, 2.293, 9.372], [-18.405, 0.0, 9.372], [-2.301, 2.293, 9.372], [0.0, 0.0, 9.372], [-6.902, 2.293, 9.372], [-4.601, 0.0, 9.372], [-11.503, 2.293, 9.372], [-9.203, 0.0, 9.372], [-16.105, 2.293, 9.372], [-13.804, 0.0, 9.372], [-18.405, 2.293, 6.934], [-16.105, 0.0, 6.934], [0.0, 2.293, 6.934], [-20.706, 0.0, 6.934], [-4.601, 2.293, 6.934], [-2.301, 0.0, 6.934], [-9.203, 2.293, 6.934], [-6.902, 0.0, 6.934], [-13.804, 2.293, 6.934], [-11.503, 0.0, 6.934]]}}, {"contact_thickness": "5 planes", "contact_strains": [0.0135, 0.0103], "area_A2": 105.52, "weight": 0.5, "values": {"electron_barrier_eV": 0.329, "hole_barrier_eV": 1.188, "work_function_of_slab_underside_eV": 4.04, "vacuum_level_change_on_adding_sheet_eV": 0.327, "rigid_work_of_separation_J_per_m2": 0.456, "spacing_between_outer_planes_A": 3.134}, "largest_force_eV_per_A": 0.024, "structure_from_learned_potential": {"cell_A": [[0.0, 4.587, 0.0], [-23.006, 0.0, 0.0], [0.0, 0.0, 28.875]], "symbols": ["P", "P", "P", "P", "P", "P", "P", "P", "P", "P", "P", "P", "P", "P", "P", "P", "P", "P", "P", "P", "P", "P", "P", "P", "P", "P", "P", "P", "In", "In", "In", "In", "In", "In", "In", "In", "In", "In", "In", "In", "In", "In", "In", "In", "In", "In", "In", "In", "In", "In", "In", "In", "In", "In", "In", "In", "In", "In", "In", "In", "In", "In", "In", "In", "In", "In", "In", "In", "In", "In", "In", "In", "In", "In", "In", "In", "In", "In"], "positions_A": [[-32.259, 3.959, 21.876], [-30.61, 5.406, 21.857], [-30.611, 6.208, 19.721], [-32.259, 7.685, 19.773], [-28.976, 3.937, 21.863], [-27.327, 5.384, 21.873], [-27.335, 6.233, 19.775], [-28.974, 7.718, 19.732], [-25.681, 3.93, 21.861], [-24.046, 5.396, 21.851], [-24.048, 6.201, 19.728], [-25.685, 7.708, 19.718], [-22.396, 3.948, 21.865], [-20.755, 5.403, 21.836], [-20.757, 6.213, 19.69], [-22.413, 7.692, 19.756], [-19.116, 3.946, 21.86], [-17.466, 5.392, 21.85], [-17.471, 6.204, 19.731], [-19.104, 7.697, 19.749], [-15.83, 3.928, 21.856], [-14.186, 5.382, 21.868], [-14.179, 6.228, 19.768], [-15.829, 7.705, 19.712], [-12.536, 3.936, 21.862], [-10.903, 5.405, 21.853], [-10.904, 6.21, 19.716], [-12.543, 7.717, 19.732], [-2.317, 2.423, 16.592], [0.036, -0.1, 17.184], [-6.907, 2.244, 16.571], [-4.569, 0.172, 17.227], [-11.478, 2.2, 16.58], [-9.201, -0.183, 17.15], [-16.095, 2.444, 16.593], [-13.838, 0.162, 17.218], [-20.708, 2.113, 16.598], [-18.425, -0.055, 17.188], [0.0, 2.293, 14.316], [-20.706, 0.0, 14.316], [-4.601, 2.293, 14.316], [-2.301, 0.0, 14.316], [-9.203, 2.293, 14.316], [-6.902, 0.0, 14.316], [-13.804, 2.293, 14.316], [-11.503, 0.0, 14.316], [-18.405, 2.293, 14.316], [-16.105, 0.0, 14.316], [-20.706, 2.293, 11.874], [-18.405, 0.0, 11.874], [-2.301, 2.293, 11.874], [0.0, 0.0, 11.874], [-6.902, 2.293, 11.874], [-4.601, 0.0, 11.874], [-11.503, 2.293, 11.874], [-9.203, 0.0, 11.874], [-16.105, 2.293, 11.874], [-13.804, 0.0, 11.874], [-18.405, 2.293, 9.443], [-16.105, 0.0, 9.443], [0.0, 2.293, 9.443], [-20.706, 0.0, 9.443], [-4.601, 2.293, 9.443], [-2.301, 0.0, 9.443], [-9.203, 2.293, 9.443], [-6.902, 0.0, 9.443], [-13.804, 2.293, 9.443], [-11.503, 0.0, 9.443], [-16.105, 2.293, 7.0], [-13.804, 0.0, 7.0], [-20.706, 2.293, 7.0], [-18.405, 0.0, 7.0], [-2.301, 2.293, 7.0], [0.0, 0.0, 7.0], [-6.902, 2.293, 7.0], [-4.601, 0.0, 7.0], [-11.503, 2.293, 7.0], [-9.203, 0.0, 7.0]]}, "structure_after_dft": {"cell_A": [[0.0, 4.587, 0.0], [-23.006, 0.0, 0.0], [0.0, 0.0, 28.875]], "symbols": ["P", "P", "P", "P", "P", "P", "P", "P", "P", "P", "P", "P", "P", "P", "P", "P", "P", "P", "P", "P", "P", "P", "P", "P", "P", "P", "P", "P", "In", "In", "In", "In", "In", "In", "In", "In", "In", "In", "In", "In", "In", "In", "In", "In", "In", "In", "In", "In", "In", "In", "In", "In", "In", "In", "In", "In", "In", "In", "In", "In", "In", "In", "In", "In", "In", "In", "In", "In", "In", "In", "In", "In", "In", "In", "In", "In", "In", "In"], "positions_A": [[-32.265, 3.98, 21.996], [-30.624, 5.449, 21.999], [-30.62, 6.267, 19.865], [-32.264, 7.751, 19.872], [-28.978, 3.984, 22.002], [-27.336, 5.454, 21.991], [-27.336, 6.268, 19.872], [-28.976, 7.758, 19.874], [-25.693, 3.985, 22.003], [-24.046, 5.449, 22.0], [-24.046, 6.261, 19.875], [-25.689, 7.751, 19.873], [-22.404, 3.979, 22.003], [-20.762, 5.445, 22.007], [-20.761, 6.269, 19.868], [-22.408, 7.752, 19.879], [-19.118, 3.98, 22.005], [-17.477, 5.451, 22.001], [-17.476, 6.262, 19.876], [-19.114, 7.753, 19.881], [-15.83, 3.986, 22.006], [-14.187, 5.455, 21.996], [-14.186, 6.268, 19.876], [-15.833, 7.752, 19.876], [-12.544, 3.985, 22.004], [-10.898, 5.449, 22.001], [-10.904, 6.269, 19.865], [-12.548, 7.759, 19.877], [-2.294, 2.307, 16.669], [0.018, -0.074, 16.794], [-6.917, 2.238, 16.673], [-4.607, 0.038, 16.81], [-11.483, 2.217, 16.679], [-9.203, -0.113, 16.803], [-16.107, 2.319, 16.673], [-13.796, 0.026, 16.809], [-20.709, 2.172, 16.694], [-18.435, -0.072, 16.789], [0.0, 2.293, 14.273], [-20.706, 0.0, 14.273], [-4.601, 2.293, 14.273], [-2.301, 0.0, 14.273], [-9.203, 2.293, 14.273], [-6.902, 0.0, 14.273], [-13.804, 2.293, 14.273], [-11.503, 0.0, 14.273], [-18.405, 2.293, 14.273], [-16.105, 0.0, 14.273], [-20.706, 2.293, 11.81], [-18.405, 0.0, 11.81], [-2.301, 2.293, 11.81], [0.0, 0.0, 11.81], [-6.902, 2.293, 11.81], [-4.601, 0.0, 11.81], [-11.503, 2.293, 11.81], [-9.203, 0.0, 11.81], [-16.105, 2.293, 11.81], [-13.804, 0.0, 11.81], [-18.405, 2.293, 9.363], [-16.105, 0.0, 9.363], [0.0, 2.293, 9.363], [-20.706, 0.0, 9.363], [-4.601, 2.293, 9.363], [-2.301, 0.0, 9.363], [-9.203, 2.293, 9.363], [-6.902, 0.0, 9.363], [-13.804, 2.293, 9.363], [-11.503, 0.0, 9.363], [-16.105, 2.293, 6.942], [-13.804, 0.0, 6.942], [-20.706, 2.293, 6.942], [-18.405, 0.0, 6.942], [-2.301, 2.293, 6.942], [0.0, 0.0, 6.942], [-6.902, 2.293, 6.942], [-4.601, 0.0, 6.942], [-11.503, 2.293, 6.942], [-9.203, 0.0, 6.942]]}}], "notes_on_the_results": {"notes": ["in the slab's own method the sheet's conduction edge lies at +0.05 eV from the Fermi level, so with 0.1 eV of smearing electrons enter that band and hold the Fermi level there; the electron barrier uses HSE06's edge with its spin–orbit shift, which lies at +0.26 eV from that one"]}, "run_times": ["starting structure from the learned potential PET-MAD, 2 runs (68 to 78 atoms): 58 to 60 s each on 16 vCPUs (AMD EPYC).", "r²SCAN+rVV10 relaxation in our DFT code, 2 runs (68 to 78 atoms): 1,377 to 1,499 s each on 16 vCPUs (Intel Xeon).", "r²SCAN+rVV10 single point in our DFT code, 2 runs (68 to 78 atoms): 144 to 200 s each on 60 vCPUs (AMD EPYC).", "r²SCAN+rVV10 single points on the whole and its two parts in our DFT code, 2 runs (68 to 78 atoms): 255 to 456 s each on 16 vCPUs (AMD EPYC)."]}